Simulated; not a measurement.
{"formula": "SrRu2Si2", "space_group": "Fddd", "property": "electric field gradients and quadrupole couplings", "method": {"name": "r²SCAN", "program": "dft", "known_error": "In our tests on 74 crystals, 83 quadrupole couplings of various elements lay typically 10% from the measured ones, and within 25% four times in five, though small ones can be far off."}, "notes": ["The gradients are for atoms at rest. Vzz is the tensor's principal value of largest size. A coupling is the size of eQVzz/h, for the isotope's tabulated quadrupole moment Q (Stone, IAEA, INDC(NDS)-0833, 2021)."], "caution": "Some of these results are doubtful; see the notes after them.", "values": {"sites": {"Sr": {"Vzz_1e21_V_per_m2": 6.77, "asymmetry": 0.4, "isotope": "87Sr", "quadrupole_coupling_size_MHz": 50.0, "highest_NQR_line_MHz": 8.22}, "Ru": {"Vzz_1e21_V_per_m2": 8.47, "asymmetry": 0.12, "Vzz_axis": "at 61° to its shortest bond (to Si)", "isotope": "101Ru", "quadrupole_coupling_size_MHz": 94.2, "highest_NQR_line_MHz": 28.2}, "Si": {"Vzz_1e21_V_per_m2": 5.78, "asymmetry": 0.79}}}, "structure": {"origin_choice": 2, "cell": {"a": 6.182, "b": 10.234, "c": 12.218}, "sites": [["Sr", "8a", 0.125, 0.125, 0.125], ["Ru", "16g", 0.125, 0.125, 0.502], ["Si", "16f", 0.125, 0.4471, 0.125]], "relaxed_in": "r²SCAN", "starting_structure": "a calculated one from the Alexandria database"}, "ground_state": {"method": "r²SCAN", "program": "dft", "energy_above_hull_meV_per_atom": 0, "magnetic_order": "none"}, "notes_on_the_results": {"notes": ["Among the atoms of Ru, Vzz lies along 2 different directions.", "By Löwdin's projections, Ru's d orbitals hold 7.62 electrons, and dxy + dx²−y² − (dxz + dyz)/2 − dz² is −0.27, with z along the axis of Vzz. These counts move charge from anions to cations, so they compare only between sites with like neighbours, and to about 0.03 electron. A positive imbalance makes Vzz more positive, but uneven p orbitals, which aren't counted, often outweigh it.", "At Sr and Si, a coarser mesh of k-points may change the gradient by up to a quarter, or by 0.04 × 10²¹ V/m² where it is small."]}, "run_times": {"this_property": ["r²SCAN single point with electric field gradients, 2 runs (10 atoms): 8 s (1,024 k-points) and 17 s (2,048 k-points) on 16 vCPUs (AMD EPYC).", "r²SCAN single point (10 atoms, 525 k-points): 23 s on 4 vCPUs (AMD EPYC).", "Together these used 8.2 vCPU-minutes."]}}